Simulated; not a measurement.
{"series": "Responses to fields and strains: ZrO2 with n Ge on cation sites, in a cell of 32 formula units, as a (001) film at -2% strain", "what_changes": "the number n", "about": "These values are gathered from the members' own records, and the series may have further members that aren't given here. A pair of members is compared in the methods that have both. The methods disagree on it if two put it in opposite orders, each by more than any stated margin, and it's otherwise too close to tell if one is within that margin. Signs are counted likewise. A percentage is null where the mean size is within the margin. Agreement between methods doesn't show that they're right.", "quantities": [{"quantity": "the polar phase's static permittivity normal to the film", "methods_and_checks": ["DFT, for one domain at 0 K, from structures that the learned potential PET-MAD proposed. Each functional has its own relaxations. Against measurements, the static permittivity of stress-free cells in r²SCAN+rVV10 had errors of −31 to +145% (8 values) in HfO2 and its alloys and −11 to +27% (6 values) in ZrO2 and its alloys."], "members": [{"member": "n = 0 (Zr32O64)", "r²SCAN+rVV10": 25.7, "r²SCAN": 26.4, "PBEsol": 26.4, "LDA": 24.9}, {"member": "n = 2 (Zr30Ge2O64)", "r²SCAN+rVV10": 29.4, "r²SCAN": 30.4, "PBEsol": 29.8, "LDA": 28.6}], "agreement": {"margin": 0.3, "all methods": {"on_each_member's_sign": {"agree": 2, "disagree": 0}, "on_each_pair's_order": {"agree": 1, "disagree": 0}}, "r²SCAN against r²SCAN+rVV10": {"on_each_member's_sign": {"agree": 2, "disagree": 0}, "on_each_pair's_order": {"agree": 1, "disagree": 0}, "mean_difference": 0.85, "mean_absolute_difference_as_percent_of_the_mean_size": 3.1, "mean_absolute_difference_in_changes_between_members_as_percent_of_their_mean_size": 8.1}, "PBEsol against r²SCAN+rVV10": {"on_each_member's_sign": {"agree": 2, "disagree": 0}, "on_each_pair's_order": {"agree": 1, "disagree": 0}, "mean_difference": 0.55, "mean_absolute_difference_as_percent_of_the_mean_size": 2.0, "mean_absolute_difference_in_changes_between_members_as_percent_of_their_mean_size": 8.1}, "LDA against r²SCAN+rVV10": {"on_each_member's_sign": {"agree": 2, "disagree": 0}, "on_each_pair's_order": {"agree": 1, "disagree": 0}, "mean_difference": -0.8, "mean_absolute_difference_as_percent_of_the_mean_size": 2.9, "mean_absolute_difference_in_changes_between_members_as_percent_of_their_mean_size": 0.0}}}, {"quantity": "the polar phase's e33, in C/m²", "methods_and_checks": ["DFT, for one domain at 0 K, from structures that the learned potential PET-MAD proposed. Each functional has its own relaxations. Signs are for an axis along the polarisation, as counted from the fluorite structure. This quantity wasn't checked against measurements in HfO2 or ZrO2."], "members": [{"member": "n = 0 (Zr32O64)", "r²SCAN+rVV10": -0.98, "r²SCAN": -0.76, "PBEsol": -0.9, "LDA": -1.19}, {"member": "n = 2 (Zr30Ge2O64)", "r²SCAN+rVV10": -1.31, "r²SCAN": -1.13, "PBEsol": -1.19, "LDA": -1.47}], "agreement": {"margin": 0.015, "all methods": {"on_each_member's_sign": {"agree": 2, "disagree": 0}, "on_each_pair's_order": {"agree": 1, "disagree": 0}}, "r²SCAN against r²SCAN+rVV10": {"on_each_member's_sign": {"agree": 2, "disagree": 0}, "on_each_pair's_order": {"agree": 1, "disagree": 0}, "mean_difference": 0.2, "mean_absolute_difference_as_percent_of_the_mean_size": 17.5, "mean_absolute_difference_in_changes_between_members_as_percent_of_their_mean_size": 12.1}, "PBEsol against r²SCAN+rVV10": {"on_each_member's_sign": {"agree": 2, "disagree": 0}, "on_each_pair's_order": {"agree": 1, "disagree": 0}, "mean_difference": 0.1, "mean_absolute_difference_as_percent_of_the_mean_size": 8.7, "mean_absolute_difference_in_changes_between_members_as_percent_of_their_mean_size": 12.1}, "LDA against r²SCAN+rVV10": {"on_each_member's_sign": {"agree": 2, "disagree": 0}, "on_each_pair's_order": {"agree": 1, "disagree": 0}, "mean_difference": -0.185, "mean_absolute_difference_as_percent_of_the_mean_size": 16.2, "mean_absolute_difference_in_changes_between_members_as_percent_of_their_mean_size": 15.2}}}, {"quantity": "the polar phase's d33 with its plane clamped, in pm/V", "methods_and_checks": ["DFT, for one domain at 0 K, from structures that the learned potential PET-MAD proposed. Each functional has its own relaxations. Signs are for an axis along the polarisation, as counted from the fluorite structure. This quantity wasn't checked against measurements in HfO2 or ZrO2."], "members": [{"member": "n = 0 (Zr32O64)", "r²SCAN+rVV10": -2.43, "r²SCAN": -1.87, "PBEsol": -2.28, "LDA": -2.91}, {"member": "n = 2 (Zr30Ge2O64)", "r²SCAN+rVV10": -3.19, "r²SCAN": -2.75, "PBEsol": -3.0, "LDA": -3.57}], "agreement": {"margin": 0.05, "all methods": {"on_each_member's_sign": {"agree": 2, "disagree": 0}, "on_each_pair's_order": {"agree": 1, "disagree": 0}}, "r²SCAN against r²SCAN+rVV10": {"on_each_member's_sign": {"agree": 2, "disagree": 0}, "on_each_pair's_order": {"agree": 1, "disagree": 0}, "mean_difference": 0.5, "mean_absolute_difference_as_percent_of_the_mean_size": 17.8, "mean_absolute_difference_in_changes_between_members_as_percent_of_their_mean_size": 15.8}, "PBEsol against r²SCAN+rVV10": {"on_each_member's_sign": {"agree": 2, "disagree": 0}, "on_each_pair's_order": {"agree": 1, "disagree": 0}, "mean_difference": 0.17, "mean_absolute_difference_as_percent_of_the_mean_size": 6.0, "mean_absolute_difference_in_changes_between_members_as_percent_of_their_mean_size": 5.3}, "LDA against r²SCAN+rVV10": {"on_each_member's_sign": {"agree": 2, "disagree": 0}, "on_each_pair's_order": {"agree": 1, "disagree": 0}, "mean_difference": -0.43, "mean_absolute_difference_as_percent_of_the_mean_size": 15.3, "mean_absolute_difference_in_changes_between_members_as_percent_of_their_mean_size": 13.2}}}, {"quantity": "the tetragonal phase's static permittivity normal to the film, with its fourfold axis in the film's plane", "methods_and_checks": ["DFT, for one domain at 0 K, from structures that the learned potential PET-MAD proposed. Each functional has its own relaxations. Against measurements, the static permittivity of stress-free cells in r²SCAN+rVV10 had errors of −31 to +145% (8 values) in HfO2 and its alloys and −11 to +27% (6 values) in ZrO2 and its alloys."], "members": [{"member": "n = 0 (Zr32O64)", "r²SCAN+rVV10": 52.7, "r²SCAN": 59.8, "PBEsol": 56.1, "LDA": 45.2}, {"member": "n = 2 (Zr30Ge2O64)", "r²SCAN+rVV10": 43.7, "r²SCAN": 49.8, "PBEsol": 45.2, "LDA": 35.7}], "agreement": {"margin": 0.5, "all methods": {"on_each_member's_sign": {"agree": 2, "disagree": 0}, "on_each_pair's_order": {"agree": 1, "disagree": 0}}, "r²SCAN against r²SCAN+rVV10": {"on_each_member's_sign": {"agree": 2, "disagree": 0}, "on_each_pair's_order": {"agree": 1, "disagree": 0}, "mean_difference": 6.6, "mean_absolute_difference_as_percent_of_the_mean_size": 13.7, "mean_absolute_difference_in_changes_between_members_as_percent_of_their_mean_size": 11.1}, "PBEsol against r²SCAN+rVV10": {"on_each_member's_sign": {"agree": 2, "disagree": 0}, "on_each_pair's_order": {"agree": 1, "disagree": 0}, "mean_difference": 2.45, "mean_absolute_difference_as_percent_of_the_mean_size": 5.1, "mean_absolute_difference_in_changes_between_members_as_percent_of_their_mean_size": 21.1}, "LDA against r²SCAN+rVV10": {"on_each_member's_sign": {"agree": 2, "disagree": 0}, "on_each_pair's_order": {"agree": 1, "disagree": 0}, "mean_difference": -7.75, "mean_absolute_difference_as_percent_of_the_mean_size": 16.1, "mean_absolute_difference_in_changes_between_members_as_percent_of_their_mean_size": 5.6}}}, {"quantity": "the monoclinic phase's static permittivity normal to the film, with its long axis (when stress-free) along the film's normal and its twofold axis in the film's plane", "methods_and_checks": ["DFT, for one domain at 0 K, from structures that the learned potential PET-MAD proposed. Each functional has its own relaxations. Against measurements, the static permittivity of stress-free cells in r²SCAN+rVV10 had errors of −31 to +145% (8 values) in HfO2 and its alloys and −11 to +27% (6 values) in ZrO2 and its alloys."], "members": [{"member": "n = 0 (Zr32O64)", "r²SCAN+rVV10": 16.0, "r²SCAN": 16.2, "PBEsol": 16.4, "LDA": 15.6}, {"member": "n = 2 (Zr30Ge2O64)", "r²SCAN+rVV10": 16.1, "r²SCAN": 16.5, "PBEsol": 16.8, "LDA": 15.9}], "agreement": {"margin": 0.2, "all methods": {"on_each_member's_sign": {"agree": 2, "disagree": 0}, "on_each_pair's_order": {"agree": 0, "disagree": 0, "too_close_to_tell": 1}}, "r²SCAN against r²SCAN+rVV10": {"on_each_member's_sign": {"agree": 2, "disagree": 0}, "on_each_pair's_order": {"agree": 0, "disagree": 0, "too_close_to_tell": 1}, "mean_difference": 0.3, "mean_absolute_difference_as_percent_of_the_mean_size": 1.9, "mean_absolute_difference_in_changes_between_members_as_percent_of_their_mean_size": null}, "PBEsol against r²SCAN+rVV10": {"on_each_member's_sign": {"agree": 2, "disagree": 0}, "on_each_pair's_order": {"agree": 0, "disagree": 0, "too_close_to_tell": 1}, "mean_difference": 0.55, "mean_absolute_difference_as_percent_of_the_mean_size": 3.4, "mean_absolute_difference_in_changes_between_members_as_percent_of_their_mean_size": null}, "LDA against r²SCAN+rVV10": {"on_each_member's_sign": {"agree": 2, "disagree": 0}, "on_each_pair's_order": {"agree": 0, "disagree": 0, "too_close_to_tell": 1}, "mean_difference": -0.3, "mean_absolute_difference_as_percent_of_the_mean_size": 1.9, "mean_absolute_difference_in_changes_between_members_as_percent_of_their_mean_size": null}}}]}